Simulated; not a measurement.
{"formula": "SrCuScTe2S", "space_group": "Cmcm", "property": "band gap", "method": {"name": "HSE06, without phonons or spin–orbit coupling, but for the values that name the coupling", "program": "dft", "known_error": "In our tests on 80 compounds of Cu or Ag, HSE06 missed the measured gap by 0.35 eV on average, and was usually too narrow."}, "notes": ["The change that spin–orbit coupling makes to the gap is from HSE06 made self-consistent with it.", "Coordinates of k are in the reciprocal axes of the conventional cell."], "structure": {"cell": {"a": 4.111, "b": 14.204, "c": 10.253}, "sites": [["Sr", "4c", 0, 0.2769, 0.25], ["Cu", "4c", 0, 0.5184, 0.25], ["Sc", "4a", 0, 0, 0], ["Te", "8f", 0, 0.3602, 0.5586], ["S", "4c", 0, 0.9373, 0.25]], "relaxed_in": "r²SCAN", "starting_structure": "a calculated one from the Open Quantum Materials Database"}, "values": {"band_gap_eV": 1.05, "gap_type": "indirect", "valence_top_at": "Γ", "conduction_bottom_at": "zone-boundary point k = (0, 1, 0)", "least_direct_gap_eV": 1.51, "least_direct_gap_at": "Γ", "band_gap_with_spin_orbit_eV": 0.91, "least_direct_gap_with_spin_orbit_eV": 1.36}, "ground_state": {"method": "r²SCAN", "program": "dft", "energy_above_hull_meV_per_atom": 45, "band_gap_eV": 0.56, "band_gap_with_spin_orbit_eV": 0.46, "magnetic_order": "none"}, "run_times": {"this_property": ["HSE06 single point with band energies (12 atoms, 81 k-points, bands at 5 k-points): 46 s on 16 vCPUs (AMD EPYC).", "HSE06 single point (12 atoms, 81 k-points): 2.6 min on 16 vCPUs (AMD EPYC).", "HSE06 single point (12 atoms, 12 k-points): 11 s on 16 vCPUs (AMD EPYC).", "HSE06+SOC single point (12 atoms, 12 k-points): 74 s on 16 vCPUs (AMD EPYC).", "Together these used 76 vCPU-minutes."]}}